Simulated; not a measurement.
{"material": "amorphous Y₀.₆Si₀.₄O₁.₂₄N₀.₃₁ on 4H-SiC", "family": "amorphous insulators on GaN and silicon carbide", "design": {"channel": "4H-SiC", "host": "Y", "guest": "Si", "share": 0.4, "nitrogen": 0.2}, "what": "one periodic stack of amorphous Y₀.₆Si₀.₄O₁.₂₄N₀.₃₁ and 4H-SiC(0001), with two interfaces", "formula": "Y24C120H24N14O59Si136", "method": "Quenched from the melt with the learned potential PET-MAD, and partly relaxed in r²SCAN with the channel's inner planes held. The barriers use this stack's line-up, HSE06 edges for the channel, and dielectric-dependent PBE0 edges for the vibrating glass. The channel is two mirrored halves, whose backs are capped with hydrogen and face each other across a gap.", "check_against_measurements": {"summary": "Barriers for holes were compared with 18 photoemission values from three groups, mostly of simple oxides on GaN. A change of insulator within one group's values was 0.63 eV off, against 1.03 eV for predicting no change, but among the metal oxides alone it was hardly better than predicting no change. Barriers for electrons failed the same check (1.6 eV off, no better than no change), and oxynitrides, the interface's own dipole and the other properties are unchecked.", "properties": {"barrier for holes": {"bar": "missed, with an error in a change of 0.63 eV, where 0.5 was allowed and predicting no change gives 1.03", "least_change_taken_as_resolved": "0.65 eV"}}, "failed": {"barrier for electrons": "an error in a change of 1.63 eV, against a bar of 0.50 and 1.60 for predicting no change"}}, "known_limit": "Against 12 measured cases on GaN and SiC, ten of this method's conduction edges were within about 0.8 eV, as often high as low. MgO's was about 3 eV too low, and that of an oxide of Al and Ti 1.5 eV too high. So a change in the barrier for electrons between insulators was no better than predicting none.", "caveats": ["By our own rule, a cell is partly crystallised if its cations' strongest Bragg peak is over half a perfect crystal's. Glassy ones have 0.15 to 0.4 of it, and some lie between.", "The hybrid's gaps of these glasses can miss those of real films by about 2 eV either way. Silica's is 9.9 eV against a measured 8.9 (Afanas'ev and Stesmans, 2000), and MgO's barriers on GaN are 2.3 eV for holes and 0.1 for electrons, against a measured 1.2 and 2.8 (Supardan and colleagues, 2019)."], "quench_ps": 13.8, "partly_crystallised": false, "strongest_bragg_peak_of_the_cations": 0.214, "barriers_ev": {"electrons": 1.386, "holes": 0.962}, "r2scan_gap_at_one_k_point_ev": 0.849, "largest_force_left_ev_angstrom": 0.066, "structure_from_learned_potential": {"lattice_angstrom": [[9.228, 5.328, 0.0], [-9.228, 5.328, 0.0], [0.0, 0.0, 45.155]], "sites_fractional": [["Si", 0.9945, 0.4966, 0.607], ["Si", 0.1573, 0.8248, 0.6101], ["Si", 0.9981, 0.0013, 0.6071], ["Si", 0.1664, 0.3297, 0.6061], ["Si", 0.3288, 0.6621, 0.607], ["Si", 0.3349, 0.165, 0.6078], ["Si", 0.4959, 0.5, 0.6067], ["Si", 0.6599, 0.8311, 0.6091], ["Si", 0.4994, 0.0016, 0.6087], ["Si", 0.6691, 0.3421, 0.6093], ["Si", 0.8287, 0.6714, 0.606], ["Si", 0.8279, 0.1638, 0.6029], ["C", 0.1618, 0.664, 0.5939], ["C", 0.3282, 0.9938, 0.5948], ["C", 0.1671, 0.1643, 0.5926], ["C", 0.3305, 0.4976, 0.5917], ["C", 0.4965, 0.8339, 0.5938], ["C", 0.4997, 0.3341, 0.5938], ["C", 0.6599, 0.6665, 0.5925], ["C", 0.8283, 0.9955, 0.5929], ["C", 0.663, 0.1696, 0.5934], ["C", 0.8328, 0.5035, 0.5928], ["C", 0.0002, 0.8352, 0.5934], ["C", 0.9982, 0.3317, 0.5926], ["Si", 0.1656, 0.6668, 0.5517], ["Si", 0.3316, 0.9978, 0.5522], ["Si", 0.1673, 0.1662, 0.5512], ["Si", 0.3332, 0.4997, 0.5508], ["Si", 0.4996, 0.8335, 0.5519], ["Si", 0.5002, 0.3337, 0.5517], ["Si", 0.6649, 0.6666, 0.5512], ["Si", 0.8321, 0.9987, 0.5511], ["Si", 0.6657, 0.1672, 0.5514], ["Si", 0.833, 0.5005, 0.5514], ["Si", 0.0011, 0.834, 0.5516], ["Si", 0.9998, 0.3332, 0.5508], ["C", 0.1667, 0.5, 0.5373], ["C", 0.3333, 0.8333, 0.5373], ["C", 0.1667, 1.0, 0.5373], ["C", 0.3333, 0.3333, 0.5373], ["C", 0.5, 0.6667, 0.5373], ["C", 0.5, 0.1667, 0.5373], ["C", 0.6667, 0.5, 0.5373], ["C", 0.8333, 0.8333, 0.5373], ["C", 0.6667, 1.0, 0.5373], ["C", 0.8333, 0.3333, 0.5373], ["C", 0.0, 0.6667, 0.5373], ["C", 0.0, 0.1667, 0.5373], ["Si", 0.1667, 0.5, 0.4954], ["Si", 0.3333, 0.8333, 0.4954], ["Si", 0.1667, 1.0, 0.4954], ["Si", 0.3333, 0.3333, 0.4954], ["Si", 0.5, 0.6667, 0.4954], ["Si", 0.5, 0.1667, 0.4954], ["Si", 0.6667, 0.5, 0.4954], ["Si", 0.8333, 0.8333, 0.4954], ["Si", 0.6667, 1.0, 0.4954], ["Si", 0.8333, 0.3333, 0.4954], ["Si", 0.0, 0.6667, 0.4954], ["Si", 0.0, 0.1667, 0.4954], ["C", 0.1667, 0.6667, 0.4814], ["C", 0.3333, 0.0, 0.4814], ["C", 0.1667, 0.1667, 0.4814], ["C", 0.3333, 0.5, 0.4814], ["C", 0.5, 0.8333, 0.4814], ["C", 0.5, 0.3333, 0.4814], ["C", 0.6667, 0.6667, 0.4814], ["C", 0.8333, 0.0, 0.4814], ["C", 0.6667, 0.1667, 0.4814], ["C", 0.8333, 0.5, 0.4814], ["C", 0.0, 0.8333, 0.4814], ["C", 0.0, 0.3333, 0.4814], ["Si", 0.1667, 0.6667, 0.4396], ["Si", 0.3333, 0.0, 0.4396], ["Si", 0.1667, 0.1667, 0.4396], ["Si", 0.3333, 0.5, 0.4396], ["Si", 0.5, 0.8333, 0.4396], ["Si", 0.5, 0.3333, 0.4396], ["Si", 0.6667, 0.6667, 0.4396], ["Si", 0.8333, 0.0, 0.4396], ["Si", 0.6667, 0.1667, 0.4396], ["Si", 0.8333, 0.5, 0.4396], ["Si", 0.0, 0.8333, 0.4396], ["Si", 0.0, 0.3333, 0.4396], ["C", 1.0, 0.5, 0.4258], ["C", 0.1667, 0.8333, 0.4258], ["C", 0.0, 0.0, 0.4258], ["C", 0.1667, 0.3333, 0.4258], ["C", 0.3333, 0.6667, 0.4258], ["C", 0.3333, 0.1667, 0.4258], ["C", 0.5, 0.5, 0.4258], ["C", 0.6667, 0.8333, 0.4258], ["C", 0.5, 1.0, 0.4258], ["C", 0.6667, 0.3333, 0.4258], ["C", 0.8333, 0.6667, 0.4258], ["C", 0.8333, 0.1667, 0.4258], ["Si", 1.0, 0.5, 0.3838], ["Si", 0.1667, 0.8333, 0.3838], ["Si", 0.0, 0.0, 0.3838], ["Si", 0.1667, 0.3333, 0.3838], ["Si", 0.3333, 0.6667, 0.3838], ["Si", 0.3333, 0.1667, 0.3838], ["Si", 0.5, 0.5, 0.3838], ["Si", 0.6667, 0.8333, 0.3838], ["Si", 0.5, 1.0, 0.3838], ["Si", 0.6667, 0.3333, 0.3838], ["Si", 0.8333, 0.6667, 0.3838], ["Si", 0.8333, 0.1667, 0.3838], ["C", 0.1667, 0.6667, 0.3699], ["C", 0.3333, 0.0, 0.3699], ["C", 0.1667, 0.1667, 0.3699], ["C", 0.3333, 0.5, 0.3699], ["C", 0.5, 0.8333, 0.3699], ["C", 0.5, 0.3333, 0.3699], ["C", 0.6667, 0.6667, 0.3699], ["C", 0.8333, 0.0, 0.3699], ["C", 0.6667, 0.1667, 0.3699], ["C", 0.8333, 0.5, 0.3699], ["C", 0.0, 0.8333, 0.3699], ["C", 0.0, 0.3333, 0.3699], ["H", 0.1667, 0.6667, 0.3462], ["H", 0.3333, 0.0, 0.3462], ["H", 0.1667, 0.1667, 0.3462], ["H", 0.3333, 0.5, 0.3462], ["H", 0.5, 0.8333, 0.3462], ["H", 0.5, 0.3333, 0.3462], ["H", 0.6667, 0.6667, 0.3462], ["H", 0.8333, 0.0, 0.3462], ["H", 0.6667, 0.1667, 0.3462], ["H", 0.8333, 0.5, 0.3462], ["H", 0.0, 0.8333, 0.3462], ["H", 0.0, 0.3333, 0.3462], ["Si", 0.004, 0.5061, 0.996], ["Si", 0.1636, 0.8318, 0.0008], ["Si", 0.9956, 0.9994, 0.0011], ["Si", 0.1698, 0.3349, 0.0048], ["Si", 0.3377, 0.6703, 0.9982], ["Si", 0.3282, 0.1581, 0.9982], ["Si", 0.5007, 0.4931, 0.0007], ["Si", 0.6645, 0.8315, 0.9977], ["Si", 0.5083, 0.0116, 0.997], ["Si", 0.6752, 0.3424, 0.9989], ["Si", 0.8344, 0.674, 0.0016], ["Si", 0.8382, 0.167, 0.997], ["C", 0.1698, 0.6678, 0.0126], ["C", 0.3341, 0.998, 0.0132], ["C", 0.1684, 0.1663, 0.0142], ["C", 0.3382, 0.5039, 0.0138], ["C", 0.5016, 0.8382, 0.012], ["C", 0.4981, 0.3261, 0.0131], ["C", 0.6622, 0.6648, 0.0141], ["C", 0.8297, 0.9985, 0.0137], ["C", 0.6744, 0.1734, 0.0129], ["C", 0.8397, 0.5064, 0.0138], ["C", 0.0025, 0.8368, 0.0157], ["C", 0.0019, 0.337, 0.0129], ["Si", 0.1669, 0.6668, 0.055], ["Si", 0.334, 0.9998, 0.0552], ["Si", 0.1674, 0.1664, 0.0562], ["Si", 0.3344, 0.5012, 0.0561], ["Si", 0.5005, 0.8349, 0.0546], ["Si", 0.4996, 0.3312, 0.0553], ["Si", 0.6657, 0.6665, 0.0557], ["Si", 0.8317, 0.9994, 0.0552], ["Si", 0.6683, 0.1677, 0.0547], ["Si", 0.835, 0.5008, 0.0553], ["Si", 0.0006, 0.8338, 0.0565], ["Si", 0.9994, 0.334, 0.0553], ["C", 0.1667, 0.5, 0.0696], ["C", 0.3333, 0.8333, 0.0696], ["C", 0.1667, 1.0, 0.0696], ["C", 0.3333, 0.3333, 0.0696], ["C", 0.5, 0.6667, 0.0696], ["C", 0.5, 0.1667, 0.0696], ["C", 0.6667, 0.5, 0.0696], ["C", 0.8333, 0.8333, 0.0696], ["C", 0.6667, 1.0, 0.0696], ["C", 0.8333, 0.3333, 0.0696], ["C", 0.0, 0.6667, 0.0696], ["C", 0.0, 0.1667, 0.0696], ["Si", 0.1667, 0.5, 0.1115], ["Si", 0.3333, 0.8333, 0.1115], ["Si", 0.1667, 1.0, 0.1115], ["Si", 0.3333, 0.3333, 0.1115], ["Si", 0.5, 0.6667, 0.1115], ["Si", 0.5, 0.1667, 0.1115], ["Si", 0.6667, 0.5, 0.1115], ["Si", 0.8333, 0.8333, 0.1115], ["Si", 0.6667, 1.0, 0.1115], ["Si", 0.8333, 0.3333, 0.1115], ["Si", 0.0, 0.6667, 0.1115], ["Si", 0.0, 0.1667, 0.1115], ["C", 0.1667, 0.6667, 0.1255], ["C", 0.3333, 0.0, 0.1255], ["C", 0.1667, 0.1667, 0.1255], ["C", 0.3333, 0.5, 0.1255], ["C", 0.5, 0.8333, 0.1255], ["C", 0.5, 0.3333, 0.1255], ["C", 0.6667, 0.6667, 0.1255], ["C", 0.8333, 0.0, 0.1255], ["C", 0.6667, 0.1667, 0.1255], ["C", 0.8333, 0.5, 0.1255], ["C", 0.0, 0.8333, 0.1255], ["C", 0.0, 0.3333, 0.1255], ["Si", 0.1667, 0.6667, 0.1673], ["Si", 0.3333, 0.0, 0.1673], ["Si", 0.1667, 0.1667, 0.1673], ["Si", 0.3333, 0.5, 0.1673], ["Si", 0.5, 0.8333, 0.1673], ["Si", 0.5, 0.3333, 0.1673], ["Si", 0.6667, 0.6667, 0.1673], ["Si", 0.8333, 0.0, 0.1673], ["Si", 0.6667, 0.1667, 0.1673], ["Si", 0.8333, 0.5, 0.1673], ["Si", 0.0, 0.8333, 0.1673], ["Si", 0.0, 0.3333, 0.1673], ["C", 1.0, 0.5, 0.1811], ["C", 0.1667, 0.8333, 0.1811], ["C", 0.0, 0.0, 0.1811], ["C", 0.1667, 0.3333, 0.1811], ["C", 0.3333, 0.6667, 0.1811], ["C", 0.3333, 0.1667, 0.1811], ["C", 0.5, 0.5, 0.1811], ["C", 0.6667, 0.8333, 0.1811], ["C", 0.5, 1.0, 0.1811], ["C", 0.6667, 0.3333, 0.1811], ["C", 0.8333, 0.6667, 0.1811], ["C", 0.8333, 0.1667, 0.1811], ["Si", 1.0, 0.5, 0.223], ["Si", 0.1667, 0.8333, 0.223], ["Si", 0.0, 0.0, 0.223], ["Si", 0.1667, 0.3333, 0.223], ["Si", 0.3333, 0.6667, 0.223], ["Si", 0.3333, 0.1667, 0.223], ["Si", 0.5, 0.5, 0.223], ["Si", 0.6667, 0.8333, 0.223], ["Si", 0.5, 1.0, 0.223], ["Si", 0.6667, 0.3333, 0.223], ["Si", 0.8333, 0.6667, 0.223], ["Si", 0.8333, 0.1667, 0.223], ["C", 0.1667, 0.6667, 0.237], ["C", 0.3333, 0.0, 0.237], ["C", 0.1667, 0.1667, 0.237], ["C", 0.3333, 0.5, 0.237], ["C", 0.5, 0.8333, 0.237], ["C", 0.5, 0.3333, 0.237], ["C", 0.6667, 0.6667, 0.237], ["C", 0.8333, 0.0, 0.237], ["C", 0.6667, 0.1667, 0.237], ["C", 0.8333, 0.5, 0.237], ["C", 0.0, 0.8333, 0.237], ["C", 0.0, 0.3333, 0.237], ["H", 0.1667, 0.6667, 0.2607], ["H", 0.3333, 0.0, 0.2607], ["H", 0.1667, 0.1667, 0.2607], ["H", 0.3333, 0.5, 0.2607], ["H", 0.5, 0.8333, 0.2607], ["H", 0.5, 0.3333, 0.2607], ["H", 0.6667, 0.6667, 0.2607], ["H", 0.8333, 0.0, 0.2607], ["H", 0.6667, 0.1667, 0.2607], ["H", 0.8333, 0.5, 0.2607], ["H", 0.0, 0.8333, 0.2607], ["H", 0.0, 0.3333, 0.2607], ["Si", 0.2813, 0.2643, 0.8402], ["O", 0.8209, 0.6924, 0.6404], ["O", 0.5527, 0.16, 0.8508], ["O", 0.1392, 0.805, 0.6478], ["O", 0.0295, 0.678, 0.8951], ["Si", 0.8402, 0.439, 0.6667], ["Y", 0.6938, 0.0037, 0.7982], ["O", 0.1453, 0.8326, 0.9629], ["O", 0.808, 0.2089, 0.8302], ["O", 0.3958, 0.3908, 0.8634], ["O", 0.8373, 0.7051, 0.967], ["O", 0.6691, 0.6449, 0.8488], ["Y", 0.3637, 0.0372, 0.8151], ["O", 0.0262, 0.1782, 0.9061], ["O", 0.5682, 0.5116, 0.7115], ["Y", 0.8351, 0.9792, 0.9305], ["Y", 0.9401, 0.0352, 0.7418], ["O", 0.372, 0.274, 0.8111], ["O", 0.2372, 0.1121, 0.8572], ["O", 0.9389, 0.2541, 0.7409], ["O", 0.3531, 0.9502, 0.9136], ["O", 0.3786, 0.9857, 0.6995], ["Y", 0.5061, 0.6377, 0.9275], ["Y", 0.2394, 0.8871, 0.7374], ["N", 0.6476, 0.5342, 0.9162], ["Y", 0.5255, 0.194, 0.6799], ["O", 0.176, 0.6852, 0.6993], ["O", 0.7664, 0.7902, 0.7256], ["O", 0.1049, 0.4866, 0.9012], ["N", 0.32, 0.6401, 0.644], ["O", 0.3486, 0.1613, 0.6435], ["Si", 0.1256, 0.9721, 0.9497], ["Y", 0.0986, 0.8739, 0.8647], ["Y", 0.1716, 0.0679, 0.6759], ["O", 0.0814, 0.8654, 0.7006], ["Si", 0.3959, 0.706, 0.7856], ["O", 0.531, 0.7739, 0.7072], ["Y", 0.2617, 0.5332, 0.8584], ["O", 0.3867, 0.0926, 0.7604], ["N", 0.8823, 0.5936, 0.6866], ["Si", 0.4155, 0.0815, 0.9385], ["N", 0.6097, 0.1715, 0.7935], ["Si", 0.6829, 0.2542, 0.826], ["N", 0.0014, 0.0011, 0.9641], ["O", 0.6635, 0.8996, 0.8444], ["Si", 0.5668, 0.3986, 0.941], ["O", 0.6558, 0.8225, 0.9615], ["O", 0.6521, 0.2318, 0.7332], ["Si", 0.0594, 0.7235, 0.682], ["Si", 0.3151, 0.4882, 0.6555], ["Si", 0.9931, 0.517, 0.8817], ["N", 0.5218, 0.0468, 0.9601], ["Si", 0.6266, 0.8071, 0.7366], ["O", 0.3157, 0.48, 0.6918], ["Y", 0.7794, 0.5813, 0.7396], ["O", 0.302, 0.4171, 0.9212], ["O", 0.0253, 0.12, 0.6989], ["N", 0.0175, 0.5152, 0.9581], ["O", 0.4774, 0.5051, 0.644], ["N", 0.8581, 0.1715, 0.9598], ["Si", 0.5557, 0.2248, 0.7635], ["O", 0.341, 0.6605, 0.9618], ["Y", 0.5014, 0.9388, 0.8762], ["Y", 0.2268, 0.7127, 0.9277], ["Y", 0.5819, 0.5194, 0.8058], ["O", 0.6538, 0.8318, 0.6451], ["Y", 0.1546, 0.4899, 0.7319], ["O", 0.3608, 0.251, 0.7013], ["Y", 0.6882, 0.6842, 0.6754], ["O", 0.4889, 0.468, 0.9643], ["O", 0.1055, 0.9617, 0.9141], ["O", 0.704, 0.4163, 0.829], ["Y", 0.4125, 0.8251, 0.6755], ["O", 0.2669, 0.6745, 0.7615], ["N", 0.8335, 0.303, 0.6892], ["O", 0.7292, 0.0817, 0.8969], ["O", 0.2995, 0.4047, 0.7432], ["O", 0.8259, 0.4098, 0.8927], ["N", 0.6873, 0.378, 0.9619], ["O", 0.3032, 0.8839, 0.8506], ["O", 0.0746, 0.8752, 0.8149], ["Y", 0.869, 0.5891, 0.935], ["O", 0.9781, 0.4769, 0.6432], ["Y", 0.9517, 0.1995, 0.6644], ["O", 0.5104, 0.0142, 0.6447], ["Si", 0.724, 0.8043, 0.863], ["O", 0.3745, 0.594, 0.8122], ["N", 0.1726, 0.3315, 0.6438], ["Y", 0.0867, 0.3525, 0.941], ["O", 0.8107, 0.6867, 0.7854], ["O", 0.9009, 0.9155, 0.8627], ["N", 0.6836, 0.3595, 0.6464], ["O", 0.595, 0.3958, 0.7657], ["O", 0.6781, 0.8015, 0.8975], ["Si", 0.9544, 0.8518, 0.7903], ["Y", 0.9131, 0.1369, 0.8631], ["O", 0.0424, 0.8934, 0.758], ["Y", 0.6149, 0.4089, 0.8753], ["N", 0.4926, 0.2428, 0.918], ["Si", 0.3914, 0.4058, 0.7148], ["O", 0.5372, 0.7098, 0.7664], ["O", 0.0534, 0.5267, 0.8491], ["O", 0.4523, 0.871, 0.7966], ["O", 0.9135, 0.4744, 0.7407], ["N", 0.295, 0.1175, 0.9591], ["O", 0.7052, 0.9736, 0.7482], ["Si", 0.832, 0.3094, 0.7272], ["O", 0.998, 0.0201, 0.6427], ["Y", 0.7234, 0.2212, 0.9317], ["Y", 0.2556, 0.2151, 0.9043], ["O", 0.8925, 0.9678, 0.7915], ["O", 0.1429, 0.2901, 0.8424], ["O", 0.3822, 0.708, 0.8936]]}, "structure_after_r2scan": {"lattice_angstrom": [[9.228, 5.328, 0.0], [-9.228, 5.328, 0.0], [0.0, 0.0, 45.155]], "sites_fractional": [["Si", 0.9951, 0.4983, 0.6069], ["Si", 0.1584, 0.8253, 0.6101], ["Si", 0.0011, 0.0015, 0.6071], ["Si", 0.1687, 0.3298, 0.6064], ["Si", 0.3297, 0.6624, 0.6073], ["Si", 0.3364, 0.1651, 0.608], ["Si", 0.4969, 0.4998, 0.6066], ["Si", 0.66, 0.8305, 0.6093], ["Si", 0.499, 1.0, 0.6088], ["Si", 0.6709, 0.343, 0.6095], ["Si", 0.8294, 0.6709, 0.6063], ["Si", 0.828, 0.1647, 0.5973], ["C", 0.1628, 0.6642, 0.594], ["C", 0.3292, 0.9941, 0.5949], ["C", 0.1684, 0.1646, 0.5928], ["C", 0.3311, 0.4978, 0.5918], ["C", 0.4975, 0.8337, 0.5939], ["C", 0.5009, 0.334, 0.594], ["C", 0.6612, 0.6668, 0.5927], ["C", 0.8299, 0.9971, 0.5935], ["C", 0.663, 0.1693, 0.5936], ["C", 0.8334, 0.5035, 0.5928], ["C", 0.0004, 0.835, 0.5935], ["C", 0.9987, 0.3315, 0.593], ["Si", 0.1658, 0.6672, 0.5518], ["Si", 0.3314, 0.9974, 0.5523], ["Si", 0.1682, 0.1662, 0.5513], ["Si", 0.3336, 0.4995, 0.5509], ["Si", 0.499, 0.8327, 0.552], ["Si", 0.5005, 0.3341, 0.5519], ["Si", 0.6645, 0.6662, 0.5514], ["Si", 0.8324, 0.9982, 0.5504], ["Si", 0.6649, 0.1671, 0.5506], ["Si", 0.8331, 0.5011, 0.5514], ["Si", 0.0015, 0.8339, 0.5517], ["Si", 0.0006, 0.3337, 0.5501], ["C", 0.1667, 0.5, 0.5373], ["C", 0.3333, 0.8333, 0.5373], ["C", 0.1667, 1.0, 0.5373], ["C", 0.3333, 0.3333, 0.5373], ["C", 0.5, 0.6667, 0.5373], ["C", 0.5, 0.1667, 0.5373], ["C", 0.6667, 0.5, 0.5373], ["C", 0.8333, 0.8333, 0.5373], ["C", 0.6667, 1.0, 0.5373], ["C", 0.8333, 0.3333, 0.5373], ["C", 0.0, 0.6667, 0.5373], ["C", 0.0, 0.1667, 0.5373], ["Si", 0.1667, 0.5, 0.4954], ["Si", 0.3333, 0.8333, 0.4954], ["Si", 0.1667, 1.0, 0.4954], ["Si", 0.3333, 0.3333, 0.4954], ["Si", 0.5, 0.6667, 0.4954], ["Si", 0.5, 0.1667, 0.4954], ["Si", 0.6667, 0.5, 0.4954], ["Si", 0.8333, 0.8333, 0.4954], ["Si", 0.6667, 1.0, 0.4954], ["Si", 0.8333, 0.3333, 0.4954], ["Si", 0.0, 0.6667, 0.4954], ["Si", 0.0, 0.1667, 0.4954], ["C", 0.1667, 0.6667, 0.4814], ["C", 0.3333, 0.0, 0.4814], ["C", 0.1667, 0.1667, 0.4814], ["C", 0.3333, 0.5, 0.4814], ["C", 0.5, 0.8333, 0.4814], ["C", 0.5, 0.3333, 0.4814], ["C", 0.6667, 0.6667, 0.4814], ["C", 0.8333, 0.0, 0.4814], ["C", 0.6667, 0.1667, 0.4814], ["C", 0.8333, 0.5, 0.4814], ["C", 0.0, 0.8333, 0.4814], ["C", 0.0, 0.3333, 0.4814], ["Si", 0.1667, 0.6667, 0.4396], ["Si", 0.3333, 0.0, 0.4396], ["Si", 0.1667, 0.1667, 0.4396], ["Si", 0.3333, 0.5, 0.4396], ["Si", 0.5, 0.8333, 0.4396], ["Si", 0.5, 0.3333, 0.4396], ["Si", 0.6667, 0.6667, 0.4396], ["Si", 0.8333, 0.0, 0.4396], ["Si", 0.6667, 0.1667, 0.4396], ["Si", 0.8333, 0.5, 0.4396], ["Si", 0.0, 0.8333, 0.4396], ["Si", 0.0, 0.3333, 0.4396], ["C", 1.0, 0.5, 0.4258], ["C", 0.1667, 0.8333, 0.4258], ["C", 0.0, 0.0, 0.4258], ["C", 0.1667, 0.3333, 0.4258], ["C", 0.3333, 0.6667, 0.4258], ["C", 0.3333, 0.1667, 0.4258], ["C", 0.5, 0.5, 0.4258], ["C", 0.6667, 0.8333, 0.4258], ["C", 0.5, 1.0, 0.4258], ["C", 0.6667, 0.3333, 0.4258], ["C", 0.8333, 0.6667, 0.4258], ["C", 0.8333, 0.1667, 0.4258], ["Si", 1.0, 0.5, 0.3838], ["Si", 0.1667, 0.8333, 0.3838], ["Si", 0.0, 0.0, 0.3838], ["Si", 0.1667, 0.3333, 0.3838], ["Si", 0.3333, 0.6667, 0.3838], ["Si", 0.3333, 0.1667, 0.3838], ["Si", 0.5, 0.5, 0.3838], ["Si", 0.6667, 0.8333, 0.3838], ["Si", 0.5, 1.0, 0.3838], ["Si", 0.6667, 0.3333, 0.3838], ["Si", 0.8333, 0.6667, 0.3838], ["Si", 0.8333, 0.1667, 0.3838], ["C", 0.1667, 0.6667, 0.3699], ["C", 0.3333, 0.0, 0.3699], ["C", 0.1667, 0.1667, 0.3699], ["C", 0.3333, 0.5, 0.3699], ["C", 0.5, 0.8333, 0.3699], ["C", 0.5, 0.3333, 0.3699], ["C", 0.6667, 0.6667, 0.3699], ["C", 0.8333, 0.0, 0.3699], ["C", 0.6667, 0.1667, 0.3699], ["C", 0.8333, 0.5, 0.3699], ["C", 0.0, 0.8333, 0.3699], ["C", 0.0, 0.3333, 0.3699], ["H", 0.1667, 0.6667, 0.3462], ["H", 0.3333, 0.0, 0.3462], ["H", 0.1667, 0.1667, 0.3462], ["H", 0.3333, 0.5, 0.3462], ["H", 0.5, 0.8333, 0.3462], ["H", 0.5, 0.3333, 0.3462], ["H", 0.6667, 0.6667, 0.3462], ["H", 0.8333, 0.0, 0.3462], ["H", 0.6667, 0.1667, 0.3462], ["H", 0.8333, 0.5, 0.3462], ["H", 0.0, 0.8333, 0.3462], ["H", 0.0, 0.3333, 0.3462], ["Si", 0.0039, 0.5066, 0.9959], ["Si", 0.1636, 0.8312, 0.0012], ["Si", 0.994, 0.9975, 0.001], ["Si", 0.1693, 0.3335, 0.0087], ["Si", 0.3371, 0.6711, 0.9983], ["Si", 0.329, 0.157, 0.9985], ["Si", 0.5018, 0.4924, 0.001], ["Si", 0.6632, 0.8291, 0.998], ["Si", 0.507, 0.0097, 0.9975], ["Si", 0.6747, 0.3412, 0.9991], ["Si", 0.8344, 0.6726, 0.0016], ["Si", 0.835, 0.1635, 0.9971], ["C", 0.1693, 0.6671, 0.0128], ["C", 0.3336, 0.9971, 0.0135], ["C", 0.1676, 0.1653, 0.0141], ["C", 0.3373, 0.5025, 0.0133], ["C", 0.5015, 0.837, 0.0123], ["C", 0.4979, 0.3254, 0.0135], ["C", 0.6625, 0.6637, 0.0143], ["C", 0.8289, 0.9967, 0.0137], ["C", 0.6736, 0.1721, 0.0131], ["C", 0.8393, 0.5052, 0.0139], ["C", 0.0021, 0.8361, 0.0157], ["C", 0.0017, 0.3353, 0.0122], ["Si", 0.1669, 0.6672, 0.055], ["Si", 0.3342, 0.9996, 0.0553], ["Si", 0.1672, 0.1656, 0.0566], ["Si", 0.3349, 0.5016, 0.0564], ["Si", 0.5003, 0.8349, 0.0546], ["Si", 0.4999, 0.3308, 0.0553], ["Si", 0.666, 0.6663, 0.0556], ["Si", 0.831, 0.9985, 0.0552], ["Si", 0.668, 0.1672, 0.0547], ["Si", 0.8351, 0.5011, 0.0552], ["Si", 0.0001, 0.8334, 0.0563], ["Si", 0.999, 0.3337, 0.0557], ["C", 0.1667, 0.5, 0.0696], ["C", 0.3333, 0.8333, 0.0696], ["C", 0.1667, 1.0, 0.0696], ["C", 0.3333, 0.3333, 0.0696], ["C", 0.5, 0.6667, 0.0696], ["C", 0.5, 0.1667, 0.0696], ["C", 0.6667, 0.5, 0.0696], ["C", 0.8333, 0.8333, 0.0696], ["C", 0.6667, 1.0, 0.0696], ["C", 0.8333, 0.3333, 0.0696], ["C", 0.0, 0.6667, 0.0696], ["C", 0.0, 0.1667, 0.0696], ["Si", 0.1667, 0.5, 0.1115], ["Si", 0.3333, 0.8333, 0.1115], ["Si", 0.1667, 1.0, 0.1115], ["Si", 0.3333, 0.3333, 0.1115], ["Si", 0.5, 0.6667, 0.1115], ["Si", 0.5, 0.1667, 0.1115], ["Si", 0.6667, 0.5, 0.1115], ["Si", 0.8333, 0.8333, 0.1115], ["Si", 0.6667, 1.0, 0.1115], ["Si", 0.8333, 0.3333, 0.1115], ["Si", 0.0, 0.6667, 0.1115], ["Si", 0.0, 0.1667, 0.1115], ["C", 0.1667, 0.6667, 0.1255], ["C", 0.3333, 0.0, 0.1255], ["C", 0.1667, 0.1667, 0.1255], ["C", 0.3333, 0.5, 0.1255], ["C", 0.5, 0.8333, 0.1255], ["C", 0.5, 0.3333, 0.1255], ["C", 0.6667, 0.6667, 0.1255], ["C", 0.8333, 0.0, 0.1255], ["C", 0.6667, 0.1667, 0.1255], ["C", 0.8333, 0.5, 0.1255], ["C", 0.0, 0.8333, 0.1255], ["C", 0.0, 0.3333, 0.1255], ["Si", 0.1667, 0.6667, 0.1673], ["Si", 0.3333, 0.0, 0.1673], ["Si", 0.1667, 0.1667, 0.1673], ["Si", 0.3333, 0.5, 0.1673], ["Si", 0.5, 0.8333, 0.1673], ["Si", 0.5, 0.3333, 0.1673], ["Si", 0.6667, 0.6667, 0.1673], ["Si", 0.8333, 0.0, 0.1673], ["Si", 0.6667, 0.1667, 0.1673], ["Si", 0.8333, 0.5, 0.1673], ["Si", 0.0, 0.8333, 0.1673], ["Si", 0.0, 0.3333, 0.1673], ["C", 1.0, 0.5, 0.1811], ["C", 0.1667, 0.8333, 0.1811], ["C", 0.0, 0.0, 0.1811], ["C", 0.1667, 0.3333, 0.1811], ["C", 0.3333, 0.6667, 0.1811], ["C", 0.3333, 0.1667, 0.1811], ["C", 0.5, 0.5, 0.1811], ["C", 0.6667, 0.8333, 0.1811], ["C", 0.5, 1.0, 0.1811], ["C", 0.6667, 0.3333, 0.1811], ["C", 0.8333, 0.6667, 0.1811], ["C", 0.8333, 0.1667, 0.1811], ["Si", 1.0, 0.5, 0.223], ["Si", 0.1667, 0.8333, 0.223], ["Si", 0.0, 0.0, 0.223], ["Si", 0.1667, 0.3333, 0.223], ["Si", 0.3333, 0.6667, 0.223], ["Si", 0.3333, 0.1667, 0.223], ["Si", 0.5, 0.5, 0.223], ["Si", 0.6667, 0.8333, 0.223], ["Si", 0.5, 1.0, 0.223], ["Si", 0.6667, 0.3333, 0.223], ["Si", 0.8333, 0.6667, 0.223], ["Si", 0.8333, 0.1667, 0.223], ["C", 0.1667, 0.6667, 0.237], ["C", 0.3333, 0.0, 0.237], ["C", 0.1667, 0.1667, 0.237], ["C", 0.3333, 0.5, 0.237], ["C", 0.5, 0.8333, 0.237], ["C", 0.5, 0.3333, 0.237], ["C", 0.6667, 0.6667, 0.237], ["C", 0.8333, 0.0, 0.237], ["C", 0.6667, 0.1667, 0.237], ["C", 0.8333, 0.5, 0.237], ["C", 0.0, 0.8333, 0.237], ["C", 0.0, 0.3333, 0.237], ["H", 0.1667, 0.6667, 0.2607], ["H", 0.3333, 0.0, 0.2607], ["H", 0.1667, 0.1667, 0.2607], ["H", 0.3333, 0.5, 0.2607], ["H", 0.5, 0.8333, 0.2607], ["H", 0.5, 0.3333, 0.2607], ["H", 0.6667, 0.6667, 0.2607], ["H", 0.8333, 0.0, 0.2607], ["H", 0.6667, 0.1667, 0.2607], ["H", 0.8333, 0.5, 0.2607], ["H", 0.0, 0.8333, 0.2607], ["H", 0.0, 0.3333, 0.2607], ["Si", 0.2829, 0.2692, 0.8422], ["O", 0.8217, 0.6889, 0.6408], ["O", 0.5578, 0.1595, 0.8513], ["O", 0.1417, 0.8074, 0.648], ["O", 0.029, 0.6749, 0.8957], ["Si", 0.8451, 0.437, 0.6668], ["Y", 0.6991, 0.0056, 0.7982], ["O", 0.1447, 0.8306, 0.9633], ["O", 0.8135, 0.2081, 0.8314], ["O", 0.3826, 0.3884, 0.8681], ["O", 0.8387, 0.7012, 0.9668], ["O", 0.6634, 0.6383, 0.8491], ["Y", 0.3706, 0.042, 0.8159], ["O", 0.0231, 0.1724, 0.9057], ["O", 0.5721, 0.506, 0.7108], ["Y", 0.8306, 0.9741, 0.9306], ["Y", 0.949, 0.0398, 0.7427], ["O", 0.3889, 0.2885, 0.8149], ["O", 0.2346, 0.1129, 0.858], ["O", 0.9467, 0.2545, 0.7411], ["O", 0.3543, 0.9459, 0.9137], ["O", 0.3799, 0.987, 0.6994], ["Y", 0.4998, 0.6314, 0.928], ["Y", 0.2474, 0.8898, 0.7386], ["N", 0.6424, 0.5294, 0.9162], ["Y", 0.5255, 0.1965, 0.68], ["O", 0.181, 0.6839, 0.6988], ["O", 0.7722, 0.789, 0.7259], ["O", 0.0965, 0.4758, 0.8994], ["N", 0.3249, 0.6423, 0.6442], ["O", 0.3493, 0.1609, 0.6438], ["Si", 0.124, 0.9688, 0.95], ["Y", 0.1029, 0.8722, 0.865], ["Y", 0.1737, 0.0607, 0.6762], ["O", 0.0829, 0.8606, 0.7015], ["Si", 0.4011, 0.7134, 0.7847], ["O", 0.5398, 0.7774, 0.707], ["Y", 0.2531, 0.5375, 0.8553], ["O", 0.3959, 0.0971, 0.761], ["N", 0.8868, 0.5901, 0.6868], ["Si", 0.4125, 0.0762, 0.9388], ["N", 0.6206, 0.177, 0.794], ["Si", 0.6901, 0.255, 0.8269], ["N", 0.0011, 0.0011, 0.964], ["O", 0.6679, 0.898, 0.8439], ["Si", 0.5655, 0.3951, 0.9413], ["O", 0.6543, 0.8178, 0.9617], ["O", 0.6605, 0.2312, 0.7332], ["Si", 0.0629, 0.7214, 0.6823], ["Si", 0.3177, 0.4892, 0.6555], ["Si", 0.9871, 0.5141, 0.8811], ["N", 0.5192, 0.0434, 0.9606], ["Si", 0.635, 0.81, 0.7366], ["O", 0.3228, 0.4825, 0.6917], ["Y", 0.7892, 0.5821, 0.739], ["O", 0.2909, 0.4056, 0.9276], ["O", 0.0302, 0.1201, 0.6988], ["N", 0.0171, 0.5155, 0.9582], ["O", 0.479, 0.5045, 0.6439], ["N", 0.8527, 0.1668, 0.9597], ["Si", 0.566, 0.2266, 0.7637], ["O", 0.3413, 0.6636, 0.9621], ["Y", 0.5037, 0.9321, 0.8765], ["Y", 0.2242, 0.7089, 0.9276], ["Y", 0.5994, 0.5202, 0.8056], ["O", 0.66, 0.8359, 0.6453], ["Y", 0.1606, 0.4927, 0.7317], ["O", 0.3584, 0.2477, 0.7014], ["Y", 0.6891, 0.6829, 0.6754], ["O", 0.4924, 0.4674, 0.9648], ["O", 0.1073, 0.9581, 0.9144], ["O", 0.7111, 0.4173, 0.8302], ["Y", 0.416, 0.826, 0.6759], ["O", 0.2748, 0.6838, 0.7599], ["N", 0.8434, 0.3027, 0.689], ["O", 0.7303, 0.0781, 0.8969], ["O", 0.3055, 0.4066, 0.7431], ["O", 0.821, 0.4081, 0.8926], ["N", 0.6868, 0.375, 0.9619], ["O", 0.3082, 0.884, 0.8506], ["O", 0.0822, 0.8786, 0.8154], ["Y", 0.866, 0.584, 0.9347], ["O", 0.9813, 0.4765, 0.6429], ["Y", 0.955, 0.1915, 0.6649], ["O", 0.5132, 0.0141, 0.6448], ["Si", 0.7212, 0.7984, 0.8632], ["O", 0.3684, 0.6007, 0.8113], ["N", 0.1733, 0.3329, 0.6441], ["Y", 0.0745, 0.3479, 0.9397], ["O", 0.8232, 0.6888, 0.7851], ["O", 0.8984, 0.9044, 0.8641], ["N", 0.6874, 0.3564, 0.6468], ["O", 0.6065, 0.3978, 0.7655], ["O", 0.6679, 0.7965, 0.8971], ["Si", 0.964, 0.8552, 0.7904], ["Y", 0.9161, 0.1295, 0.8627], ["O", 0.055, 0.902, 0.7586], ["Y", 0.6064, 0.4023, 0.8754], ["N", 0.4889, 0.2383, 0.9186], ["Si", 0.3948, 0.4052, 0.7145], ["O", 0.5433, 0.7155, 0.7663], ["O", 0.0466, 0.5342, 0.8482], ["O", 0.4588, 0.8785, 0.7957], ["O", 0.9217, 0.4744, 0.7406], ["N", 0.2934, 0.113, 0.9597], ["O", 0.7148, 0.9768, 0.748], ["Si", 0.8402, 0.3092, 0.727], ["O", 0.9993, 0.0196, 0.6428], ["Y", 0.7166, 0.2141, 0.9314], ["Y", 0.2518, 0.2132, 0.9062], ["O", 0.8989, 0.9684, 0.7919], ["O", 0.1429, 0.2926, 0.841], ["O", 0.3742, 0.6991, 0.8933]]}, "definitions": "The barrier for holes is the channel's valence edge less the insulator's, and that for electrons is the insulator's conduction edge less the channel's. By our own rule, the glass's valence edge passes over one filled level for every 20 anions, which in oxides usually puts it 0.2 to 0.7 eV under the highest, and with nitrogen can put it further. Its conduction edge passes over up to as many empty levels that are spread over fewer than ten atoms.", "run_times": ["r²SCAN and HSE06 on the channel's crystal (8 atoms): 8 s on 16 vCPUs (Intel Xeon).", "melt, quench and vibrations of the glass with PET-MAD, 6 runs (107 atoms): 1,632 to 2,508 s each on 4 vCPUs (AMD EPYC).", "r²SCAN relaxation of the glass in the DFT code, 6 runs (107 atoms): 101 to 307 s each on 16 vCPUs (AMD EPYC, Intel Xeon).", "levels of the glass in the DFT code, once with HSE06 and twice with dielectric-dependent PBE0, 6 runs (107 atoms): 181 to 461 s each on 16 vCPUs (AMD EPYC, Intel Xeon).", "melt and quench of the insulator on the channel with PET-MAD, 10 runs (281 atoms): 1,162 to 1,492 s each on 16 vCPUs (AMD EPYC).", "r²SCAN relaxation of the stack in the DFT code, 10 runs (377 atoms): 168 to 832 s each on 16 vCPUs (AMD EPYC, Intel Xeon)."]}